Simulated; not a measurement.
{"material": "amorphous Zr₀.₉Hf₀.₁O₂ on SiGe", "family": "amorphous insulators on silicon, germanium and other cubic channels", "design": {"channel": "SiGe", "host": "Zr", "guest": "Hf", "share": 0.1, "nitrogen": 0}, "what": "one periodic stack of amorphous Zr₀.₉Hf₀.₁O₂ and SiGe(001), with two interfaces", "formula": "Hf4Zr35Ge44O94Si44", "method": "A stack is periodic, with two abrupt interfaces on SiGe(001), and has no native oxide, interlayer, hydrogen or fixed charge. The insulator has just enough extra anions to take the electrons of the faces' cut bonds. The channel is an unstrained, ordered cell of eight atoms, and not a random alloy. The insulator was melted and quenched between the faces by the learned potential PET-MAD, with every mass set to 25 u, under restraints that keep the channel whole, its back bonds free of anions, the anions apart and the film unpolarised. Then r²SCAN relaxed it for up to about eight steps at one k-point, with the channel's inner planes held, and lined up the two sides by the potentials at their atoms. The insulator's edges are medians over 6 cells of the glass alone, which PET-MAD quenched and r²SCAN relaxed. They are from PBE0 with 1/ε∞ of exact exchange, in one snapshot of PET-MAD's zero-point and 300 K vibrations. The channel's edges are HSE06's at r²SCAN's lattice, with the valence edge raised as spin–orbit coupling raises r²SCAN's. The code is our DFT code, but for the channel's lattice and spin–orbit shift and the glass's ε∞, which are VASP's.", "check_against_measurements": {"summary": "This method failed its check, against internal photoemission from one group on 12 channels and photoemission from seven groups on silicon. Between channels, a change in the insulator's conduction edge over the channel's valence edge was 0.68 eV off (root mean square), where 0.5 was allowed and predicting no change gives 0.70. A change of insulator was 0.69 eV off for electrons, against 0.64, and 0.87 for holes, against 0.92. Without silica, both were about twice as far off as predicting no change. Against internal photoemission, the conduction edges of insulators other than silica lay 0.5 eV too low on silicon, on average, and 0.5 eV too high on germanium. Barriers for holes were 0.7 eV too high on average, and Al₂O₃'s and HfO₂'s on silicon 0.9 to 2.3 eV too high. Nine of the alloy channels weren't compared, SiGe among them. The channel's gap, which the barrier for electrons subtracts, is unchecked, as are the density, the permittivity and the bonds.", "properties": {}}, "caveats": ["The potential feels no long-range field, and it sets where the ions near the interface end up, and so the interface's dipole. Melting eight pairs again in r²SCAN moved their mean barriers by up to 0.7 eV, and the standard errors leave that out.", "A stack has a gap if r²SCAN gives it over 0.3 eV at its one k-point. The others are averaged in, and the mean is unsound if they are the majority.", "By our own rule, a cell is partly crystallised if its cations' strongest Bragg peak is over half a perfect crystal's. Glassy ones have 0.15 to 0.4 of it, and some lie between.", "The hybrid's gaps of these glasses can miss those of real films by about 2 eV either way. Silica's is 9.9 eV against a measured 8.9 (Afanas'ev and Stesmans, 2000)."], "this_stack": {"electron_barrier_ev": 1.365, "hole_barrier_ev": 3.331, "r2scan_gap_at_one_k_point_ev": 1.121}, "mean_of_all_stacks": {"electron_barrier_ev": 1.624, "hole_barrier_ev": 3.071, "percent_with_a_gap": 100.0}, "partly_crystallised": false, "strongest_bragg_peak_of_the_cations": 0.463, "mean_atom_of_the_channel_faces": {"bonds_to_insulator_anions": 2.125, "bonds_to_insulator_cations": 0.0, "bonds_along_the_face": 0.0, "share_with_under_four_bonds": 0.0}, "largest_force_left_ev_angstrom": 0.034, "quench_ps": 13.8, "structure_from_learned_potential": {"lattice_angstrom": [[11.106, 0.0, 0.0], [0.0, 11.106, 0.0], [0.0, 0.0, 30.09]], "sites_fractional": [["Si", 0.0308, 0.9957, 0.4611], ["Ge", 0.2307, 0.2082, 0.4719], ["Si", 0.9803, 0.4943, 0.4652], ["Ge", 0.2669, 0.7738, 0.4575], ["Si", 0.4858, 0.9851, 0.4614], ["Ge", 0.785, 0.2713, 0.4698], ["Si", 0.5264, 0.5348, 0.4679], ["Ge", 0.7536, 0.7353, 0.459], ["Si", 0.1208, 0.3716, 0.4242], ["Ge", 0.3783, 0.1234, 0.4163], ["Si", 0.1302, 0.88, 0.4089], ["Ge", 0.3849, 0.6219, 0.4171], ["Si", 0.6219, 0.3748, 0.424], ["Ge", 0.8899, 0.1237, 0.4207], ["Si", 0.6277, 0.8784, 0.4177], ["Ge", 0.8859, 0.6199, 0.4116], ["Si", 0.007, 0.2508, 0.3721], ["Ge", 0.2535, 0.0068, 0.3664], ["Si", 0.0054, 0.7499, 0.3679], ["Ge", 0.2462, 0.4967, 0.3736], ["Si", 0.5059, 0.2529, 0.3727], ["Ge", 0.7517, 0.0057, 0.3721], ["Si", 0.5058, 0.7522, 0.3704], ["Ge", 0.7433, 0.4961, 0.371], ["Si", 0.1223, 0.125, 0.323], ["Ge", 0.3778, 0.375, 0.323], ["Si", 0.1223, 0.625, 0.323], ["Ge", 0.3778, 0.875, 0.323], ["Si", 0.6223, 0.125, 0.323], ["Ge", 0.8778, 0.375, 0.323], ["Si", 0.6223, 0.625, 0.323], ["Ge", 0.8778, 0.875, 0.323], ["Si", 0.0027, 0.0, 0.2768], ["Ge", 0.2472, 0.25, 0.2768], ["Si", 0.0027, 0.5, 0.2768], ["Ge", 0.2472, 0.75, 0.2768], ["Si", 0.5027, 0.0, 0.2768], ["Ge", 0.7472, 0.25, 0.2768], ["Si", 0.5027, 0.5, 0.2768], ["Ge", 0.7472, 0.75, 0.2768], ["Si", 0.1223, 0.375, 0.2307], ["Ge", 0.3778, 0.125, 0.2307], ["Si", 0.1223, 0.875, 0.2307], ["Ge", 0.3778, 0.625, 0.2307], ["Si", 0.6223, 0.375, 0.2307], ["Ge", 0.8778, 0.125, 0.2307], ["Si", 0.6223, 0.875, 0.2307], ["Ge", 0.8778, 0.625, 0.2307], ["Si", 0.0027, 0.25, 0.1845], ["Ge", 0.2472, 0.0, 0.1845], ["Si", 0.0027, 0.75, 0.1845], ["Ge", 0.2472, 0.5, 0.1845], ["Si", 0.5027, 0.25, 0.1845], ["Ge", 0.7472, 0.0, 0.1845], ["Si", 0.5027, 0.75, 0.1845], ["Ge", 0.7472, 0.5, 0.1845], ["Si", 0.1223, 0.125, 0.1384], ["Ge", 0.3778, 0.375, 0.1384], ["Si", 0.1223, 0.625, 0.1384], ["Ge", 0.3778, 0.875, 0.1384], ["Si", 0.6223, 0.125, 0.1384], ["Ge", 0.8778, 0.375, 0.1384], ["Si", 0.6223, 0.625, 0.1384], ["Ge", 0.8778, 0.875, 0.1384], ["Si", 0.0078, 0.9961, 0.0917], ["Ge", 0.2486, 0.2506, 0.0917], ["Si", 0.0029, 0.5018, 0.0935], ["Ge", 0.2487, 0.7513, 0.0915], ["Si", 0.5061, 0.9991, 0.0917], ["Ge", 0.7503, 0.2454, 0.0905], ["Si", 0.5023, 0.502, 0.0912], ["Ge", 0.7525, 0.7424, 0.0922], ["Si", 0.1193, 0.3778, 0.0482], ["Ge", 0.3847, 0.1296, 0.0459], ["Si", 0.1163, 0.8626, 0.0432], ["Ge", 0.3851, 0.6351, 0.0457], ["Si", 0.6231, 0.3763, 0.0458], ["Ge", 0.8949, 0.1277, 0.0449], ["Si", 0.6256, 0.8665, 0.0481], ["Ge", 0.9016, 0.6384, 0.0448], ["Si", 0.0103, 0.2605, 0.9961], ["Ge", 0.2266, 0.0198, 0.0066], ["Si", 0.0214, 0.7399, 0.983], ["Ge", 0.2293, 0.5256, 0.0062], ["Si", 0.5269, 0.2332, 0.999], ["Ge", 0.7916, 0.9596, 0.0095], ["Si", 0.5078, 0.7552, 0.9963], ["Ge", 0.7853, 0.4835, 0.0087], ["O", 0.5086, 0.7817, 0.8], ["O", 0.7559, 0.979, 0.9515], ["Zr", 0.8882, 0.8937, 0.9108], ["O", 0.3023, 0.0722, 0.8709], ["Zr", 0.3778, 0.8278, 0.5519], ["Zr", 0.8792, 0.1528, 0.8524], ["O", 0.2899, 0.5076, 0.8676], ["O", 0.1318, 0.1467, 0.9873], ["O", 0.3769, 0.7486, 0.6104], ["O", 0.8829, 0.3971, 0.4834], ["Zr", 0.8814, 0.6058, 0.7397], ["Zr", 0.6546, 0.6113, 0.9089], ["O", 0.9597, 0.6717, 0.6713], ["Zr", 0.3833, 0.3882, 0.9103], ["Zr", 0.1361, 0.3476, 0.7293], ["O", 0.7852, 0.2263, 0.9104], ["Zr", 0.1323, 0.4227, 0.851], ["O", 0.3036, 0.4408, 0.9651], ["O", 0.4702, 0.2993, 0.8548], ["Zr", 0.8772, 0.3889, 0.915], ["O", 0.0064, 0.7534, 0.926], ["O", 0.0288, 0.5873, 0.5025], ["Zr", 0.0094, 0.8367, 0.6329], ["O", 0.7357, 0.9034, 0.7945], ["O", 0.7701, 0.757, 0.885], ["O", 0.1704, 0.3405, 0.7938], ["O", 0.5252, 0.0141, 0.8117], ["O", 0.8222, 0.4815, 0.6947], ["O", 0.0369, 0.2049, 0.5702], ["Zr", 0.3845, 0.3393, 0.6639], ["Zr", 0.553, 0.4732, 0.5767], ["O", 0.4937, 0.5299, 0.9019], ["O", 0.6095, 0.1221, 0.5992], ["O", 0.7597, 0.0079, 0.8727], ["O", 0.8682, 0.5956, 0.8058], ["O", 0.9969, 0.5145, 0.8892], ["O", 0.2218, 0.7596, 0.5152], ["Zr", 0.8084, 0.5606, 0.6296], ["Hf", 0.6209, 0.3743, 0.8229], ["O", 0.9587, 0.8527, 0.8413], ["O", 0.9769, 0.3012, 0.8576], ["O", 0.5408, 0.2282, 0.7781], ["Zr", 0.8964, 0.096, 0.6937], ["O", 0.3186, 0.0593, 0.7678], ["Zr", 0.5399, 0.6004, 0.7533], ["O", 0.7839, 0.9539, 0.5641], ["O", 0.5484, 0.3152, 0.5483], ["O", 0.2416, 0.6383, 0.6912], ["O", 0.1249, 0.6292, 0.981], ["O", 0.1466, 0.123, 0.6398], ["O", 0.9879, 0.8858, 0.4917], ["O", 0.6054, 0.6737, 0.9703], ["O", 0.9085, 0.9805, 0.6425], ["O", 0.3853, 0.8824, 0.4777], ["O", 0.024, 0.2738, 0.9409], ["Zr", 0.1041, 0.5686, 0.6497], ["Zr", 0.6306, 0.8744, 0.8488], ["Zr", 0.019, 0.7483, 0.5343], ["O", 0.4995, 0.2597, 0.9458], ["O", 0.6013, 0.9206, 0.6413], ["O", 0.273, 0.2359, 0.7105], ["Zr", 0.4615, 0.1659, 0.5558], ["O", 0.8861, 0.3632, 0.9888], ["Hf", 0.5161, 0.0741, 0.6574], ["O", 0.7784, 0.524, 0.9501], ["O", 0.698, 0.5907, 0.575], ["O", 0.0018, 0.7531, 0.7555], ["O", 0.811, 0.7463, 0.5134], ["O", 0.7509, 0.1958, 0.72], ["O", 0.1223, 0.6851, 0.6025], ["Zr", 0.669, 0.8355, 0.6935], ["O", 0.7269, 0.4499, 0.873], ["O", 0.5355, 0.7472, 0.8835], ["Zr", 0.7142, 0.789, 0.5723], ["O", 0.371, 0.9773, 0.6825], ["O", 0.18, 0.3932, 0.6583], ["O", 0.6279, 0.1275, 0.992], ["O", 0.012, 0.2482, 0.7012], ["O", 0.2233, 0.2946, 0.8903], ["Hf", 0.4051, 0.6437, 0.848], ["O", 0.6411, 0.6221, 0.4664], ["Zr", 0.4034, 0.1506, 0.8173], ["O", 0.7089, 0.6829, 0.7351], ["Zr", 0.6811, 0.0991, 0.7725], ["O", 0.1261, 0.0826, 0.4897], ["O", 0.3051, 0.7889, 0.8661], ["O", 0.3912, 0.1893, 0.622], ["Zr", 0.6518, 0.1101, 0.9247], ["O", 0.971, 0.4586, 0.6192], ["O", 0.5234, 0.0642, 0.5042], ["Zr", 0.1644, 0.0752, 0.5723], ["O", 0.6744, 0.4447, 0.7626], ["O", 0.5735, 0.001, 0.724], ["O", 0.475, 0.5301, 0.5176], ["O", 0.3482, 0.6132, 0.7799], ["O", 0.9998, 0.0493, 0.8953], ["O", 0.5456, 0.5476, 0.8179], ["Zr", 0.6672, 0.3674, 0.701], ["O", 0.0817, 0.9154, 0.5744], ["Zr", 0.4338, 0.9084, 0.7587], ["Zr", 0.7837, 0.1197, 0.5797], ["O", 0.42, 0.8373, 0.9661], ["O", 0.497, 0.4677, 0.7073], ["O", 0.1173, 0.6048, 0.8195], ["O", 0.0421, 0.0133, 0.7293], ["O", 0.8094, 0.9425, 0.7188], ["O", 0.0696, 0.5215, 0.7306], ["O", 0.7304, 0.7273, 0.644], ["O", 0.2866, 0.2063, 0.5288], ["O", 0.2384, 0.991, 0.9467], ["Zr", 0.3268, 0.7897, 0.6698], ["O", 0.8638, 0.2084, 0.6358], ["O", 0.8858, 0.0888, 0.7893], ["O", 0.7243, 0.2206, 0.8251], ["O", 0.6712, 0.4309, 0.635], ["O", 0.7747, 0.2079, 0.5235], ["O", 0.5338, 0.9905, 0.8967], ["Zr", 0.9174, 0.9083, 0.7769], ["O", 0.34, 0.9958, 0.5699], ["O", 0.9082, 0.8584, 0.9825], ["O", 0.5515, 0.8072, 0.5455], ["O", 0.4123, 0.4562, 0.6165], ["O", 0.9044, 0.7333, 0.5874], ["O", 0.1661, 0.8823, 0.6647], ["Hf", 0.0292, 0.283, 0.6287], ["Zr", 0.1509, 0.1386, 0.9152], ["Zr", 0.1857, 0.6699, 0.7576], ["O", 0.2673, 0.8317, 0.7445], ["Zr", 0.2058, 0.0499, 0.7022], ["O", 0.4899, 0.7658, 0.7107], ["Zr", 0.9717, 0.6674, 0.851], ["Zr", 0.3678, 0.911, 0.9063], ["O", 0.5376, 0.2422, 0.6827]]}, "structure_after_r2scan": {"lattice_angstrom": [[11.106, 0.0, 0.0], [0.0, 11.106, 0.0], [0.0, 0.0, 30.09]], "sites_fractional": [["Si", 0.0285, 0.9959, 0.4596], ["Ge", 0.2283, 0.2071, 0.4688], ["Si", 0.9774, 0.4885, 0.4639], ["Ge", 0.2631, 0.7742, 0.4555], ["Si", 0.4814, 0.9817, 0.4593], ["Ge", 0.782, 0.2675, 0.4698], ["Si", 0.5217, 0.5307, 0.4644], ["Ge", 0.748, 0.7279, 0.4546], ["Si", 0.121, 0.3692, 0.4241], ["Ge", 0.3756, 0.1218, 0.4149], ["Si", 0.1257, 0.8778, 0.4081], ["Ge", 0.3804, 0.6229, 0.4159], ["Si", 0.6195, 0.3694, 0.4239], ["Ge", 0.8853, 0.1223, 0.4207], ["Si", 0.6257, 0.8759, 0.4169], ["Ge", 0.8852, 0.6149, 0.4098], ["Si", 0.005, 0.2489, 0.372], ["Ge", 0.2509, 0.0034, 0.3657], ["Si", 0.003, 0.7477, 0.3668], ["Ge", 0.244, 0.4951, 0.3725], ["Si", 0.5042, 0.2509, 0.3716], ["Ge", 0.7499, 0.004, 0.3714], ["Si", 0.5037, 0.7515, 0.3695], ["Ge", 0.7402, 0.4916, 0.3701], ["Si", 0.1223, 0.125, 0.323], ["Ge", 0.3778, 0.375, 0.323], ["Si", 0.1223, 0.625, 0.323], ["Ge", 0.3778, 0.875, 0.323], ["Si", 0.6223, 0.125, 0.323], ["Ge", 0.8778, 0.375, 0.323], ["Si", 0.6223, 0.625, 0.323], ["Ge", 0.8778, 0.875, 0.323], ["Si", 0.0027, 0.0, 0.2768], ["Ge", 0.2472, 0.25, 0.2768], ["Si", 0.0027, 0.5, 0.2768], ["Ge", 0.2472, 0.75, 0.2768], ["Si", 0.5027, 0.0, 0.2768], ["Ge", 0.7472, 0.25, 0.2768], ["Si", 0.5027, 0.5, 0.2768], ["Ge", 0.7472, 0.75, 0.2768], ["Si", 0.1223, 0.375, 0.2307], ["Ge", 0.3778, 0.125, 0.2307], ["Si", 0.1223, 0.875, 0.2307], ["Ge", 0.3778, 0.625, 0.2307], ["Si", 0.6223, 0.375, 0.2307], ["Ge", 0.8778, 0.125, 0.2307], ["Si", 0.6223, 0.875, 0.2307], ["Ge", 0.8778, 0.625, 0.2307], ["Si", 0.0027, 0.25, 0.1845], ["Ge", 0.2472, 0.0, 0.1845], ["Si", 0.0027, 0.75, 0.1845], ["Ge", 0.2472, 0.5, 0.1845], ["Si", 0.5027, 0.25, 0.1845], ["Ge", 0.7472, 0.0, 0.1845], ["Si", 0.5027, 0.75, 0.1845], ["Ge", 0.7472, 0.5, 0.1845], ["Si", 0.1223, 0.125, 0.1384], ["Ge", 0.3778, 0.375, 0.1384], ["Si", 0.1223, 0.625, 0.1384], ["Ge", 0.3778, 0.875, 0.1384], ["Si", 0.6223, 0.125, 0.1384], ["Ge", 0.8778, 0.375, 0.1384], ["Si", 0.6223, 0.625, 0.1384], ["Ge", 0.8778, 0.875, 0.1384], ["Si", 0.0027, 0.9994, 0.0911], ["Ge", 0.2436, 0.2546, 0.0914], ["Si", 0.9975, 0.506, 0.0927], ["Ge", 0.2452, 0.7541, 0.0912], ["Si", 0.5011, 0.0032, 0.0915], ["Ge", 0.746, 0.2482, 0.0907], ["Si", 0.4974, 0.5048, 0.0912], ["Ge", 0.7478, 0.7466, 0.0916], ["Si", 0.1114, 0.3801, 0.047], ["Ge", 0.3756, 0.1309, 0.0445], ["Si", 0.1094, 0.8643, 0.0424], ["Ge", 0.3779, 0.6353, 0.0441], ["Si", 0.6142, 0.376, 0.0454], ["Ge", 0.8862, 0.1305, 0.0438], ["Si", 0.6182, 0.8703, 0.0471], ["Ge", 0.8898, 0.6386, 0.0422], ["Si", 0.9999, 0.2638, 0.9952], ["Ge", 0.2157, 0.0225, 0.0059], ["Si", 0.0095, 0.7428, 0.9823], ["Ge", 0.2178, 0.529, 0.0052], ["Si", 0.517, 0.2338, 0.9985], ["Ge", 0.7805, 0.9654, 0.0082], ["Si", 0.4981, 0.7601, 0.9959], ["Ge", 0.7721, 0.4829, 0.008], ["O", 0.4901, 0.7823, 0.7972], ["O", 0.7416, 0.98, 0.9498], ["Zr", 0.8726, 0.8947, 0.9095], ["O", 0.2874, 0.0697, 0.8688], ["Zr", 0.3662, 0.8223, 0.5504], ["Zr", 0.8587, 0.153, 0.8498], ["O", 0.2716, 0.5049, 0.8652], ["O", 0.1203, 0.1497, 0.9856], ["O", 0.3561, 0.7463, 0.6094], ["O", 0.878, 0.3945, 0.4828], ["Zr", 0.8603, 0.6055, 0.7365], ["Zr", 0.636, 0.6114, 0.9076], ["O", 0.9317, 0.6719, 0.6679], ["Zr", 0.3656, 0.3868, 0.9089], ["Zr", 0.1129, 0.3506, 0.7279], ["O", 0.7663, 0.226, 0.9077], ["Zr", 0.1116, 0.4241, 0.8497], ["O", 0.2869, 0.4422, 0.9628], ["O", 0.4541, 0.2983, 0.8532], ["Zr", 0.8583, 0.3869, 0.9142], ["O", 0.9887, 0.753, 0.925], ["O", 0.0232, 0.5836, 0.5013], ["Zr", 0.9922, 0.8547, 0.6275], ["O", 0.7134, 0.9059, 0.7907], ["O", 0.755, 0.7542, 0.8826], ["O", 0.1463, 0.3436, 0.7921], ["O", 0.5055, 0.0146, 0.8095], ["O", 0.7995, 0.4764, 0.6935], ["O", 0.0686, 0.2312, 0.5701], ["Zr", 0.358, 0.3418, 0.6605], ["Zr", 0.5381, 0.4703, 0.5729], ["O", 0.4746, 0.5304, 0.9005], ["O", 0.5911, 0.1224, 0.5997], ["O", 0.741, 0.0072, 0.8704], ["O", 0.8444, 0.5978, 0.8022], ["O", 0.9736, 0.5137, 0.887], ["O", 0.2141, 0.7569, 0.5131], ["Zr", 0.787, 0.5574, 0.6293], ["Hf", 0.6013, 0.3762, 0.8212], ["O", 0.9379, 0.8522, 0.838], ["O", 0.9593, 0.299, 0.8559], ["O", 0.5202, 0.2281, 0.7753], ["Zr", 0.8751, 0.1024, 0.6895], ["O", 0.2969, 0.0608, 0.7667], ["Zr", 0.5159, 0.6006, 0.7507], ["O", 0.7492, 0.9478, 0.5575], ["O", 0.5475, 0.3124, 0.5461], ["O", 0.2173, 0.6413, 0.6902], ["O", 0.1173, 0.6354, 0.9789], ["O", 0.1167, 0.1214, 0.6439], ["O", 0.9867, 0.8894, 0.4925], ["O", 0.5928, 0.6788, 0.9682], ["O", 0.8731, 0.9898, 0.6348], ["O", 0.3788, 0.8829, 0.4766], ["O", 0.0083, 0.2729, 0.9396], ["Zr", 0.0796, 0.5779, 0.6478], ["Zr", 0.6125, 0.8745, 0.8461], ["Zr", 0.0138, 0.7449, 0.5315], ["O", 0.4833, 0.2596, 0.9455], ["O", 0.5669, 0.9179, 0.6396], ["O", 0.2468, 0.2362, 0.7086], ["Zr", 0.4562, 0.163, 0.5515], ["O", 0.8748, 0.3649, 0.9869], ["Hf", 0.4872, 0.0725, 0.6549], ["O", 0.7554, 0.5173, 0.9491], ["O", 0.6932, 0.5779, 0.571], ["O", 0.9795, 0.7549, 0.7521], ["O", 0.8091, 0.7399, 0.5088], ["O", 0.7266, 0.1947, 0.7151], ["O", 0.1045, 0.6923, 0.6], ["Zr", 0.6479, 0.8346, 0.6886], ["O", 0.7073, 0.4517, 0.8706], ["O", 0.5191, 0.7465, 0.8804], ["Zr", 0.7044, 0.7764, 0.565], ["O", 0.345, 0.9771, 0.6815], ["O", 0.1597, 0.4006, 0.6574], ["O", 0.6186, 0.1294, 0.9901], ["O", 0.9848, 0.2567, 0.7005], ["O", 0.2061, 0.293, 0.8881], ["Hf", 0.384, 0.6425, 0.8465], ["O", 0.6383, 0.6157, 0.4665], ["Zr", 0.3833, 0.151, 0.8164], ["O", 0.6844, 0.681, 0.7299], ["Zr", 0.6584, 0.1009, 0.7699], ["O", 0.1239, 0.0862, 0.4854], ["O", 0.2871, 0.7877, 0.8659], ["O", 0.3554, 0.1818, 0.6173], ["Zr", 0.6343, 0.109, 0.923], ["O", 0.9513, 0.4644, 0.6171], ["O", 0.5222, 0.062, 0.5017], ["Zr", 0.1771, 0.0901, 0.579], ["O", 0.647, 0.4448, 0.7597], ["O", 0.5512, 0.0015, 0.7212], ["O", 0.4647, 0.5237, 0.5136], ["O", 0.3246, 0.6163, 0.7788], ["O", 0.9814, 0.0492, 0.8936], ["O", 0.5222, 0.5474, 0.8152], ["Zr", 0.6395, 0.3659, 0.6988], ["O", 0.0801, 0.9358, 0.5762], ["Zr", 0.4135, 0.9087, 0.7568], ["Zr", 0.7643, 0.1078, 0.5793], ["O", 0.4089, 0.8415, 0.9656], ["O", 0.4671, 0.4671, 0.7047], ["O", 0.0925, 0.606, 0.8181], ["O", 0.0148, 0.0159, 0.7275], ["O", 0.7895, 0.9426, 0.7134], ["O", 0.0446, 0.5252, 0.7288], ["O", 0.7082, 0.7285, 0.6374], ["O", 0.29, 0.2074, 0.5246], ["O", 0.2247, 0.9938, 0.9456], ["Zr", 0.3047, 0.7898, 0.6682], ["O", 0.8529, 0.2128, 0.6303], ["O", 0.861, 0.09, 0.7866], ["O", 0.705, 0.2232, 0.8221], ["O", 0.6445, 0.4349, 0.6347], ["O", 0.7746, 0.2016, 0.524], ["O", 0.5174, 0.9891, 0.8947], ["Zr", 0.8942, 0.9095, 0.7731], ["O", 0.3425, 0.9936, 0.5678], ["O", 0.8992, 0.8664, 0.9808], ["O", 0.5357, 0.7864, 0.5425], ["O", 0.3927, 0.4477, 0.6111], ["O", 0.8952, 0.7511, 0.5834], ["O", 0.142, 0.8807, 0.6655], ["Hf", 0.0152, 0.2916, 0.6269], ["Zr", 0.1327, 0.1385, 0.9139], ["Zr", 0.1609, 0.6729, 0.7567], ["O", 0.2446, 0.8353, 0.7442], ["Zr", 0.1833, 0.0481, 0.7047], ["O", 0.4662, 0.7663, 0.7085], ["Zr", 0.944, 0.6678, 0.8494], ["Zr", 0.3518, 0.9099, 0.9056], ["O", 0.5085, 0.2428, 0.6782]]}, "definitions": "The barrier for holes is the channel's valence edge less the insulator's, and that for electrons is the insulator's conduction edge less the channel's. By our own rule, the glass's valence edge passes over one filled level for every 20 anions, which in oxides usually puts it 0.2 to 0.7 eV under the highest, and with nitrogen can put it further. Its conduction edge passes over up to as many empty levels that are spread over fewer than ten atoms.", "run_times": ["r²SCAN and HSE06 on the channel's crystal in our DFT code (8 atoms): 40 s on 16 vCPUs (AMD EPYC).", "melt, quench and vibrations of the glass with PET-MAD, 6 runs (99 atoms): 2,124 to 2,845 s each on 4 vCPUs (AMD EPYC).", "r²SCAN relaxation of the glass in our DFT code, 6 runs (99 atoms): 138 to 307 s each on 16 vCPUs (AMD EPYC).", "levels of the glass in our DFT code, once with HSE06 and twice with dielectric-dependent PBE0, 6 runs (99 atoms): 221 to 571 s each on 16 vCPUs (AMD EPYC, Intel Xeon).", "melt and quench of the insulator on the channel with PET-MAD, 10 runs (221 atoms): 584 to 1,356 s each on 16 vCPUs (AMD EPYC, Intel Xeon).", "r²SCAN relaxation of the stack in our DFT code, 10 runs (221 atoms): 217 to 751 s each on 16 vCPUs (AMD EPYC, Intel Xeon)."]}